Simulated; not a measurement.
{"formula": "Ni5Zn3", "space_group": "Cmmm", "property": "magnetic moments under pressure", "method": {"name": "r²SCAN, from cells of slightly less and more volume with the shape and atoms relaxed, at 0 K", "program": "dft", "known_error": "In our tests of r²SCAN on three strongly magnetic metals, the net moment's fall with pressure was within 12% of the measured one in two of them, but three times too small in YFe₂, and in 29 crystals whose d ln m/d ln V was 1 or more, another meta-GGA found no magnetic order in half, and typically differed by a factor of two in the rest."}, "notes": ["The remaining notes are on the crystal's structure and ground state.", "r²SCAN can give a metal moments that are too large, or that the real one lacks, and can choose the wrong order."], "structure": {"cell": {"a": 6.684, "b": 7.344, "c": 3.678}, "sites": [["Ni", "2a", 0, 0, 0], ["Ni", "4e", 0.25, 0.25, 0], ["Ni", "4h", 0.2532, 0, 0.5], ["Zn", "2b", 0.5, 0, 0], ["Zn", "4j", 0, 0.2401, 0.5]], "relaxed_in": "r²SCAN", "starting_structure": "a calculated one from the Alexandria database"}, "values": {"log_moment_slope_with_log_volume": 2.2, "hydrostatic_bulk_modulus_GPa": 180}, "ground_state": {"method": "r²SCAN", "program": "dft", "energy_above_hull_meV_per_atom": 28, "magnetic_order": "ferromagnetic"}, "notes_on_the_results": {"notes": ["With 2% less and more volume (steps of 0.02 in ln V), and the shape and atoms relaxed, in the same magnetic order, the pressure changes by +3.77 and −3.42 GPa, which is a bulk modulus of 180 GPa. Each 1% of volume changes a by 0.37%, b by 0.32% and c by 0.31%.", "The integral of the spin density's size, which is 0.19 μB per atom, changes by −4.26% when squeezed and by +4.54% when stretched, so d ln m/d ln V is 2.20. The net moment changes by −0.042 and +0.045 μB per formula unit."]}, "run_times": {"this_property": ["r²SCAN relaxation in a fixed cell, 8 runs (8 atoms, 1,000 k-points, spin-polarised): from 16 s (1 step) to 28 s (3 steps) on 16 vCPUs (AMD EPYC), summing to 3.1 min."]}}